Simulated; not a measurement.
{"formula": "C7H6CuIN4", "space_group": "C2", "property": "effective masses", "method": {"name": "r²SCAN+rVV10 without spin–orbit coupling or phonons, as the bare bands' conductivity masses, averaged over each edge's carriers at 300 K", "program": "The DFT code and BoltzTraP2 26.3.1"}, "notes": ["A carrier's mass is the harmonic mean over directions.", "The distance to the next band is the least at one k-point, among the states within 0.1 eV of the edge.", "A density-of-states mass gives the effective density of states at 300 K, and can lie under the conductivity mass where a band isn't parabolic.", "Spin–orbit coupling on its heavy atoms can change the masses markedly.", "Values are capped at 50 mₑ. A heavier mass is only rough, and the interpolation's noise can make it far too light.", "Coordinates of k are in the reciprocal axes of the conventional cell.", "The remaining notes are on the crystal's structure and ground state.", "r²SCAN binds monovalent Cu in halides too weakly against divalent Cu and the metal, by 0.3 to 0.5 eV for each Cu atom in our tests against measurement. So it makes the real CuCl, CuBr and CuI unstable, and halides with less Cu too stable.", "r²SCAN+rVV10 puts Cu's and Ag's filled d levels too high, so such a compound's gap is typically 0.6 to 1.1 eV too narrow, and can close."], "caution": "Some of these results are doubtful; see the notes after them.", "structure": {"cell": {"a": 20.887, "b": 6.067, "c": 7.303, "beta": 102.88}, "sites": [["Cu", "2a", 0, 0.003, 0], ["Cu", "2b", 0, 0.0844, 0.5], ["C", "4c", 0.0914, 0.4257, 0.4123], ["C", "4c", 0.0981, 0.3479, 0.1276], ["C", "4c", 0.1641, 0.8518, 0.3756], ["C", "4c", 0.1664, 0.6623, 0.2712], ["C", "4c", 0.2105, 0.013, 0.3671], ["C", "4c", 0.2446, 0.4789, 0.7446], ["C", "4c", 0.2472, 0.2813, 0.8425], ["N", "4c", 0.0542, 0.253, 0.3587], ["N", "4c", 0.0581, 0.2051, 0.1765], ["N", "4c", 0.1203, 0.4902, 0.2714], ["N", "4c", 0.2092, 0.623, 0.1657], ["H", "4c", 0.0978, 0.5074, 0.5465], ["H", "4c", 0.1109, 0.3575, -0.007], ["H", "4c", 0.1268, 0.8747, 0.4561], ["H", "4c", 0.2107, 0.1649, 0.4454], ["H", "4c", 0.2086, 0.6034, 0.7584], ["H", "4c", 0.2133, 0.2481, 0.932], ["I", "4c", 0.0655, 0.8283, 0.7791]], "relaxed_in": "r²SCAN+rVV10", "starting_structure": "a measured one from the Crystallography Open Database"}, "values": {"electron_mass_mₑ": 9.3, "electron_masses_by_direction_mₑ": {"along b": 3.3, "at 5° from the normal to the ab plane": "over 50", "at 5° from a": "over 50"}, "electron_density_of_states_mass_mₑ": 14, "effective_density_of_conduction_states_at_300_K_per_cm3": 1.2e+21, "conduction_bottom_at": "zone-boundary point k = (0.5, 0.5, −0.5)", "distance_to_the_next_conduction_band_eV": 0.01, "hole_mass_mₑ": 10, "hole_masses_by_direction_mₑ": {"along c": 5.4, "along b": 9.9, "normal to the bc plane": "over 50"}, "hole_density_of_states_mass_mₑ": 8.2, "effective_density_of_valence_states_at_300_K_per_cm3": 5.9e+20, "valence_top_at": "Γ", "distance_to_the_next_valence_band_eV": 0.01}, "ground_state": {"method": "r²SCAN+rVV10", "program": "dft", "energy_above_hull_meV_per_atom": 243, "magnetic_order": "none"}, "notes_on_the_results": {"notes": ["Electrons, whose edge lies at the zone-boundary point k = (0.5, 0.5, −0.5): 3.31 mₑ along b, 71 at 5° from the normal to the ab plane and 190 at 5° from a, with a harmonic mean of 9.32. Their density-of-states mass, with all bands and valleys, is 13.5 mₑ. At the edge's own wavevector, the next band lies 0.02 eV higher. Among the states within 0.1 eV of the edge, that vertical distance falls to about 0.01 eV.", "Holes, whose edge lies at Γ: 5.43 mₑ along c, 9.94 along b and 710 normal to the bc plane, with a harmonic mean of 10.5. Their density-of-states mass, with all bands and valleys, is 8.20 mₑ. At the edge's own wavevector, the next band lies 0.06 eV lower. Among the states within 0.1 eV of the edge, that vertical distance falls to about 0.01 eV.", "The gap of these bands, 1.67 eV, is well under HSE06's with spin–orbit coupling, 2.80, so their edges may be other states than the real ones, or have other shapes."], "on_the_method": {"known_error": "We have no test on bands as narrow as its electrons' and holes', whose masses depend strongly on the functional, and whose real carriers often hop as small polarons."}}, "run_times": {"this_property": ["r²SCAN+rVV10 single point with band energies, 6 runs (38 atoms, 24 k-points): from 10 s (bands at 1 k-point) to 92 s (bands at 320 k-points) on 16 vCPUs (AMD EPYC), summing to 4.5 min.", "BoltzTraP2, band interpolation and Boltzmann transport (38 atoms, 8 bands, 263 irreducible k-points): 6 s on 4 vCPUs (AMD EPYC).", "Together these used 73 vCPU-minutes."]}}